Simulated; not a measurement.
{"series": "Core levels after adsorption of the hydrides of Ge, As, Se and Br on hydroxylated monoclinic HfO₂(-111), with 2.3 terminal OH and 2.3 bridging OH per nm²", "what_changes": "the element", "about": "These values are gathered from the members' own records, and the series may have further members that aren't given here. A pair of members is compared in the methods that have both. The methods disagree on it if two put it in opposite orders, each by more than any stated margin, and it's otherwise too close to tell if one is within that margin. Signs are counted likewise. A percentage is null where the mean size is within the margin. Agreement between methods doesn't show that they're right.", "quantities": [{"quantity": "shift of the named atom's line from the free molecule's, in eV", "methods_and_checks": ["Plane-wave PAW DFT in VASP 6.6.1, as the difference of total energies with and without a core hole, corrected on a surface for the hole's periodic images. Each functional takes the same structure, which r²SCAN+rVV10 in our DFT code relaxed, mostly from a learned potential's proposal. Each element's binding energies are tied to one measured line, so the functionals' agreement on their size shows little, and it's their changes between members that test them. The runs have a frozen core, and on our test molecules r²SCAN's 2p shifts of Al, Si, P and S were on average 6 to 7% larger than all-electron PySCF's, by up to 0.6 eV, and some metals' were off by as large a share or more. A small shift whose initial- and final-state parts nearly cancel can be off by a larger one. A member with unlike atoms of an element gives the sort that its note names. Unless the quantity names an element, that atom can be of another element from one member to the next, as the one that binds comes first. Outside metals each face has its own zero, its vacuum level, so a change of binding energy between faces includes that of their potentials, and spectra wouldn't show it as it stands. Members can differ in their site and coverage, and their own records have the known errors."], "members": [{"member": "AsH3", "note": "3d5/2 of As in AsH3, bonded to 3 H, and to Hf of the surface; counted from free AsH3's As bonded to 3 H; its sort is unchecked against measurements", "r²SCAN": -0.8, "HSE06": -0.74, "PBEsol": -0.88}, {"member": "H2Se", "note": "3d5/2 of Se in H2Se, bonded to 2 H, and to Hf of the surface; counted from free H2Se's Se bonded to 2 H; its sort is unchecked against measurements", "r²SCAN": -0.9, "HSE06": -0.85, "PBEsol": -0.99}, {"member": "HBr", "note": "3d5/2 of Br in HBr, bonded to H, and to Hf of the surface; counted from free HBr's Br bonded to H; its sort is unchecked against measurements", "r²SCAN": -2.33, "HSE06": -2.29, "PBEsol": -2.38}], "agreement": {"margin": 0.1, "all methods": {"on_each_member's_sign": {"agree": 3, "disagree": 0}, "on_each_pair's_order": {"agree": 2, "disagree": 0, "too_close_to_tell": 1}}, "HSE06 against r²SCAN": {"on_each_member's_sign": {"agree": 3, "disagree": 0}, "on_each_pair's_order": {"agree": 2, "disagree": 0, "too_close_to_tell": 1}, "mean_difference": 0.05, "mean_absolute_difference_as_percent_of_the_mean_size": 3.7, "mean_absolute_difference_in_changes_between_members_as_percent_of_their_mean_size": 1.3}, "PBEsol against r²SCAN": {"on_each_member's_sign": {"agree": 3, "disagree": 0}, "on_each_pair's_order": {"agree": 2, "disagree": 0, "too_close_to_tell": 1}, "mean_difference": -0.0733, "mean_absolute_difference_as_percent_of_the_mean_size": 5.5, "mean_absolute_difference_in_changes_between_members_as_percent_of_their_mean_size": 2.6}}}, {"quantity": "shift from the substrate's own line, of a surface atom that the species has changed, in eV", "methods_and_checks": ["Plane-wave PAW DFT in VASP 6.6.1, as the difference of total energies with and without a core hole, corrected on a surface for the hole's periodic images. Each functional takes the same structure, which r²SCAN+rVV10 in our DFT code relaxed, mostly from a learned potential's proposal. Each element's binding energies are tied to one measured line, so the functionals' agreement on their size shows little, and it's their changes between members that test them. The runs have a frozen core, and on our test molecules r²SCAN's 2p shifts of Al, Si, P and S were on average 6 to 7% larger than all-electron PySCF's, by up to 0.6 eV, and some metals' were off by as large a share or more. A small shift whose initial- and final-state parts nearly cancel can be off by a larger one. A member with unlike atoms of an element gives the sort that its note names. Unless the quantity names an element, that atom can be of another element from one member to the next, as the one that binds comes first. Outside metals each face has its own zero, its vacuum level, so a change of binding energy between faces includes that of their potentials, and spectra wouldn't show it as it stands. Members can differ in their site and coverage, and their own records have the known errors."], "members": [{"member": "AsH3", "note": "4f7/2 of surface Hf bonded to 6 O, and to As of the species; its sort is unchecked against measurements", "r²SCAN": 0.1, "HSE06": 0.1, "PBEsol": 0.1}, {"member": "H2Se", "note": "4f7/2 of surface Hf bonded to 6 O, and to Se of the species; its sort is unchecked against measurements", "r²SCAN": 0.13, "HSE06": 0.14, "PBEsol": 0.12}, {"member": "HBr", "note": "4f7/2 of surface Hf bonded to 6 O, and to Br of the species; its sort is unchecked against measurements", "r²SCAN": 0.2, "HSE06": 0.22, "PBEsol": 0.19}], "agreement": {"margin": 0.1, "all methods": {"on_each_member's_sign": {"agree": 2, "disagree": 0, "too_close_to_tell": 1}, "on_each_pair's_order": {"agree": 0, "disagree": 0, "too_close_to_tell": 3}}, "HSE06 against r²SCAN": {"on_each_member's_sign": {"agree": 2, "disagree": 0, "too_close_to_tell": 1}, "on_each_pair's_order": {"agree": 0, "disagree": 0, "too_close_to_tell": 3}, "mean_difference": 0.01, "mean_absolute_difference_as_percent_of_the_mean_size": 7.0, "mean_absolute_difference_in_changes_between_members_as_percent_of_their_mean_size": null}, "PBEsol against r²SCAN": {"on_each_member's_sign": {"agree": 2, "disagree": 0, "too_close_to_tell": 1}, "on_each_pair's_order": {"agree": 0, "disagree": 0, "too_close_to_tell": 3}, "mean_difference": -0.00667, "mean_absolute_difference_as_percent_of_the_mean_size": 4.7, "mean_absolute_difference_in_changes_between_members_as_percent_of_their_mean_size": null}}}]}